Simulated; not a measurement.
{"defect": "a vacancy of O", "place": "0.6 Å into the amorphous Al₂O₃ from interface 2, the lower (001) face of Ge under Al₂O₃", "stack": "Al₂O₃ on Ge(001)", "series": ["the O vacancy in a stack of Al₂O₃ on Ge(001), by its depth at interface 2, the lower (001) face of Ge under Al₂O₃"], "model": "The clean cell has 242 atoms and is 11.4 × 11.4 Å in the plane. It repeats 17 Å of Ge and 13 Å of amorphous Al₂O₃, with no vacuum. The cell is a periodic stack of 17 Å of Ge(001), at its own r²SCAN lattice in the plane, and 13 Å of amorphous Al₂O₃, of about 3.1 g/cm³. The channel's two faces have 25 Ge–O and 4 Ge–H bonds, and 2 Ge–Ge between their own atoms. The film has just enough oxygen to close every shell. The learned potentials NEP89 and PET-MAD melted the film and cooled it over about 140 ps, with restraints that kept the faces' chosen bonds, the layers and a small dipole, and kept it from crystallising. It was chosen from several such quenches for a clean gap and a weak field in the channel, in r²SCAN. r²SCAN made and undid 12 defects in it, to let it settle, and relaxed its atoms and its period. A real interface has many local structures, and this is only one model. ", "method": "Plane-wave PAW DFT in our DFT code, with waves that fade out about a cutoff of 510 eV and end at 561, the one k-point (¼, ¼, ¼) and 0.01 eV of Gaussian smearing. The meta-GGA r²SCAN and the screened hybrid HSE06 each relaxed all the atoms, at a fixed lattice. The learned potential PET-MAD, which knows no charge, relaxed 54 starts near this site and proposed 23 forms. Rough neutral single points, and then the relaxed states' orbitals, suggested which charges could be stable with the Fermi level between about -1.6 and 2.5 eV on HSE06's scale below. No charge past ±4 was tried, nor past ±2 in a cell that differs from the clean one only by an O atom or an added H. r²SCAN relaxed the likeliest forms, and some that were built by rule, with the charge +2, 0, −1 or −2. In each charge that it held, it also relaxed any new form among the lowest two that another learned potential found from those forms and 32 or more distortions. That search had two rounds, whose starts and forms are counted together, repeats included. The second had more and other distortions, and handed up to twice as many forms to r²SCAN. In the end each charge's Gaussian was moved across the layers from the defect's centre, by its fitted dipole over that charge and by 4 Å at most. The dipole was fitted again there, and that correction is the one used unless it gave a lower energy. The forms were then ranked again. HSE06 relaxed the lowest of them and further starts, with the charge 0, −1 or −2. Each charge's lowest state was then solved again, in every functional, with a free spin and a search for lower electronic states. A charge counts only if it stays at the defect. Its periodic images are removed by this study's own solution of Komsa and Pasquarello's model, with a Gaussian charge and a fitted dipole between layers of calculated permittivity, lined up at the far atoms. As a check, HSE06 relaxed each state again in a cell of twice the area, without that search. A layer's band edges are calculated apart, in the same functional on a k-mesh, and lined up by the potential at its inner atoms. They are the bulk material's, and lack a thin layer's confinement, though a monolayer's are those of the lone sheet. A crystal's have r²SCAN's shift from spin–orbit coupling, which nothing else has, and a glass's lie in the tails of its bands. No energy has vibrations or temperature.", "known_errors": "Against 10 measured levels of dangling bonds at Si and SiC under SiO₂, HSE06 was 0.58 eV off on average (28% of the gap). That failed our check, as it did no better between like cases than predicting no change. On Si its +1/0 levels were on average 0.31 eV too low (28%), and its 0/−1 levels 0.13 eV too high (12%). On SiC those of a C adatom over a second-layer C, which may not be the measured centre, were 2.01 eV too high (62%). Against 46 measured levels of main-group defects in bulk crystals, placed in the middle of such stacks' channels, HSE06 gave a value for 43, and was 0.13 eV off on average (7% of the gap). That missed our marks, but beat predicting no change between like cases. Against 24 measured levels of transition metals placed likewise, HSE06 was 0.18 eV off on average (13% of the gap). That passed our check. Against 9 measured levels in insulators, which are less surely assigned, HSE06 gave a value for 7, and was 0.54 eV off on average (8% of the insulator's calculated gap), mostly too low. That missed our marks, but beat predicting no change between like cases. Against 36 measured valence offsets at insulators, HSE06 was 0.73 eV off on average (36% of their size), mostly too low. That missed our marks, but beat predicting no change between like cases. HSE06's isotropic hyperfine couplings were a median of 22% from 9 measured ones. That missed our marks, but beat predicting no change between like cases. This stack's HSE06 barrier for holes from Ge into amorphous Al₂O₃, as a mean over its interfaces, is 0.90 eV (28%) under one laboratory's measurement. A 4×4 k-mesh moved r²SCAN's formation energies of seven defects by up to 0.03 eV (about 1%) in a stack on Si that is 12 Å wide, and a Si vacancy's by 0.18 eV (about 5%) in one of 11 Å. The search for forms had one round unless the method says two, and it can miss a lower one, above all in a glass. After one round, a harder search put some charge over 0.1 eV lower in r²SCAN in 18 of 70 random defects, by 0.55 eV on average (19% of those formation energies) and up to 1.3. After two, a third round did so in 8 of 50 others, by 0.47 eV on average (23% of those formation energies) and up to 1.0. A state with fewer than two unpaired electrons had our DFT code's light search for lower electronic states, and its standard one lowered none of 180 such states. In 139 defects, VASP's r²SCAN levels on the same structures differed by 0.02 eV on average (0.8% of the first layer's HSE06 gap).", "notes": ["In HSE06's charge −2 the stack has rebonded well beyond the defect, and an atom over 5 Å away has moved by over 1 Å. Its energy and levels include that rearrangement.", "A cell of twice the area moves HSE06's energy of charge −2 by +0.28 eV, so the values aren't converged to better than that.", "No vacancy was annealed. An ionic glass can close up around an ionised one, so charge +2 may reach lower forms, which would raise its levels. In two bulk cells of amorphous IGZO, anneals gained 0.5 to 0.9 eV, though much of that may have been the glass's own ageing.", "The defect may have further levels in its own layer's wider gap, since a charge whose orbital lies in the bands of Ge can't be kept on it here.", "At a level outside the gap of Ge, one of the two charges would in time give its carrier to those bands. It stays at the defect here, since this thin cell's gap is wider or its own atoms hold it."], "conventions": "Edges, levels and orbitals count from each functional's own valence edge of Ge, where that layer comes nearest to the defect. A formation energy has the Fermi level there, and exchanges atoms with O₂ molecules. Atoms keep their numbers in the clean stack. The near atoms' places count from the defect's centre, with z across the layers. Each is at its periodic image nearest that, so a bond may cross the cell's edge. An IAO charge is an atom's charge in our DFT code's intrinsic atomic orbitals. A distortion includes any shift of whole layers against each other, which so small a cell can exaggerate.", "the_site_in_the_clean_stack_in_HSE06": {"atoms": [{"atom": "O108", "bonds_angstrom": ["Ge 1.909", "Ge 1.909", "Al 1.913"], "bond_angles_degrees": [117.1, 119.5, 123.3], "iao_charge": -0.76}], "distances_between_its_neighbours_angstrom": [3.26, 3.3, 3.36]}, "band_edges_eV": {"HSE06": {"Ge": {"valence": 0.0, "conduction": 0.67}, "amorphous Al₂O₃": {"valence": -2.26, "conduction": 3.18}}, "HISS": {"Ge": {"valence": 0.0, "conduction": 0.93}, "amorphous Al₂O₃": {"valence": -2.7, "conduction": 3.81}}, "TASK": {"Ge": {"valence": 0.0, "conduction": 0.73}, "amorphous Al₂O₃": {"valence": -1.77, "conduction": 4.34}}, "r²SCAN": {"Ge": {"valence": 0.0, "conduction": 0.26}, "amorphous Al₂O₃": {"valence": -1.65, "conduction": 2.73}}, "G₀W₀ from HSE06, in the bulk crystal, on HSE06's scale, with no like correction to the defect's levels": {"known_error": "G₀W₀'s edges aren't shown to be better than the hybrids'.", "Ge": {"valence": -0.51, "conduction": 0.27}}}, "lowest held charges as the Fermi level rises through the gap of Ge": {"HSE06": ["0"], "HISS": ["0"], "TASK": ["0"], "r²SCAN": ["0"]}, "charge_transition_levels": [{"charges": "0/−1", "eV": {"HSE06": 1.57, "HISS": 1.9, "TASK": 1.62, "r²SCAN": 1.26}, "against Ge": {"over the conduction edge": ["HSE06", "HISS", "TASK", "r²SCAN"]}, "in_HSE06": {"both_charges_can_be_the_lowest": false, "mass_weighted_distortion_angstrom_root_u": 8.7, "note": "The two charges differ in their bonds, so the distortion and any relaxation energy include that rebonding, which may have a barrier.", "from the edges of Ge, eV": {"over_valence": 1.57, "under_conduction": -0.9}, "from the edges of amorphous Al₂O₃, eV": {"over_valence": 3.82, "under_conduction": 1.61}, "at the fixed atoms of charge −1": {"vertical_level_eV": 0.18, "relaxation_energy_eV": 1.39}, "eV in a cell of twice the area": 1.54}}, {"charges": "0/−2", "eV": {"HSE06": 0.86, "HISS": 1.13, "TASK": 0.82, "r²SCAN": 0.61}, "against Ge": {"over the conduction edge": ["HSE06", "HISS", "TASK", "r²SCAN"]}, "in_HSE06": {"both_charges_can_be_the_lowest": true, "mass_weighted_distortion_angstrom_root_u": 17.1, "note": "The two charges differ in their bonds, so the distortion and any relaxation energy include that rebonding, which may have a barrier.", "from the edges of Ge, eV": {"over_valence": 0.86, "under_conduction": -0.19}, "from the edges of amorphous Al₂O₃, eV": {"over_valence": 3.12, "under_conduction": 2.32}, "eV in a cell of twice the area": 0.98}}, {"charges": "−1/−2", "eV": {"HSE06": 0.15, "HISS": 0.37, "TASK": 0.02, "r²SCAN": -0.04}, "against Ge": {"in the gap": ["HSE06", "HISS", "TASK"], "under the valence edge": ["r²SCAN"]}, "in_HSE06": {"both_charges_can_be_the_lowest": false, "mass_weighted_distortion_angstrom_root_u": 19.1, "note": "The two charges differ in their bonds, so the distortion and any relaxation energy include that rebonding, which may have a barrier.", "from the edges of Ge, eV": {"over_valence": 0.15, "under_conduction": 0.51}, "from the edges of amorphous Al₂O₃, eV": {"over_valence": 2.41, "under_conduction": 3.03}, "at the fixed atoms of charge −1": {"vertical_level_eV": 0.78, "relaxation_energy_eV": 0.63}, "eV in a cell of twice the area": 0.42}}], "U = E(q+1) + E(q−1) − 2E(q), in eV, by q": {"−1": {"HSE06": -1.41, "HISS": -1.53, "TASK": -1.6, "r²SCAN": -1.3}}, "charge_states": [{"charge": "0", "formation_energy_eV": {"HSE06": 3.56, "HISS": 3.88, "r²SCAN": 3.72}, "in_HSE06": {"net_spin_moment_mu_B": 0, "atoms": [{"atom": "Ge1", "bonds_angstrom": {"O111": 1.776, "Ge10": 2.448, "Ge9": 2.488, "Ge2": 2.62}, "bond_angles_degrees": [99.2, 104.0, 104.7, 111.3, 115.4, 121.7], "iao_charge": 0.49, "iao_charge_in_the_clean_stack": 0.87}, {"atom": "Ge2", "bonds_angstrom": {"O112": 1.888, "Ge12": 2.478, "Ge13": 2.552, "Ge1": 2.62}, "bond_angles_degrees": [102.9, 103.0, 104.4, 107.2, 114.3, 123.1], "iao_charge": 0.41, "iao_charge_in_the_clean_stack": 0.89}, {"atom": "Al183", "bonds_angstrom": {"O149": 1.736, "O221": 1.772, "O137": 1.858, "O112": 1.903}, "bond_angles_degrees": [84.1, 88.0, 99.1, 116.2, 119.2, 138.0], "iao_charge": 1.34, "iao_charge_in_the_clean_stack": 1.36}], "distances_across_the_defect_angstrom": {"Ge1–Ge2": 2.62, "Ge2–Al183": 3.16, "Ge1–Al183": 3.8}, "new_bonds_angstrom": {"Ge1–Ge2": 2.62, "O112–Al183": 1.9}, "largest_move_of_a_host_atom_angstrom": {"within 5 Å": 1.22, "beyond": 0.27}, "included_correction_for_periodic_images_eV": 0.0, "near_atoms_angstrom": {"Ge2": [0.94, 0.56, 0.95], "O112": [1.11, 1.31, -0.77], "Ge1": [-0.83, -1.37, 1.13], "Al183": [-0.35, 0.85, -1.91], "O111": [-1.3, -2.32, -0.29], "O149": [-1.06, -0.58, -2.59], "O137": [-2.06, 1.42, -1.46], "O166": [1.83, -0.79, -2.57], "Ge12": [-0.01, 2.32, 2.42], "Ge9": [-2.7, -0.35, 2.41], "Ge13": [2.92, -0.36, 2.27], "O221": [-0.34, 2.29, -2.95], "Al197": [-2.96, 0.15, -2.34], "Al191": [-1.75, -2.24, -2.54], "Al239": [2.14, 2.96, -1.14], "Ge3": [-1.97, 3.19, 1.25], "Ge10": [0.29, -3.12, 2.42]}}, "change of HSE06's formation energy in a cell of twice the area, eV": 0.04, "higher_forms_without_the_electronic_search": {"HSE06": [{"eV_higher": 0.07, "net_spin_moment_mu_B": 0, "new_bonds_angstrom": {"Ge1–Ge2": 2.65, "O112–Al183": 1.92, "O166–Al183": 1.88}, "broken_bonds_angstrom": {"O137–Al183": 2.98}}], "r²SCAN": [{"eV_higher": 0.03, "net_spin_moment_mu_B": 0, "new_bonds_angstrom": {"Ge1–Ge2": 2.65, "O112–Al183": 1.92, "O166–Al183": 1.88}, "broken_bonds_angstrom": {"O137–Al183": 2.97}}, {"eV_higher": 0.78, "net_spin_moment_mu_B": 0, "new_bonds_angstrom": {"Ge1–Ge2": 2.61, "Ge10–O111": 1.92, "O112–Al183": 1.91}, "broken_bonds_angstrom": {"Ge1–Ge10": 3.36}}, {"eV_higher": 1.18, "net_spin_moment_mu_B": 0, "new_bonds_angstrom": {"Ge1–Ge2": 2.73, "O157–Al183": 1.94}, "broken_bonds_angstrom": {"O149–Al197": 3.15, "Al176–O219": 2.65}}]}}, {"charge": "−1", "formation_energy_eV": {"HSE06": 5.13, "HISS": 5.77, "r²SCAN": 4.98}, "in_HSE06": {"net_spin_moment_mu_B": 1, "atoms": [{"atom": "Ge1", "bonds_angstrom": {"O111": 1.792, "Ge10": 2.467, "Ge9": 2.517}, "bond_angles_degrees": [99.9, 108.5, 114.7], "iao_charge": 0.44, "iao_charge_in_the_clean_stack": 0.87}, {"atom": "Ge2", "bonds_angstrom": {"O112": 1.791, "Ge12": 2.564, "Ge13": 2.597}, "bond_angles_degrees": [94.1, 95.5, 117.9], "iao_charge": 0.41, "iao_charge_in_the_clean_stack": 0.89}, {"atom": "Al183", "bonds_angstrom": {"O149": 1.713, "O221": 1.768, "O137": 1.834}, "bond_angles_degrees": [85.3, 90.4, 117.9], "iao_charge": 1.19, "iao_charge_in_the_clean_stack": 1.36}], "distances_across_the_defect_angstrom": {"Ge2–Al183": 2.91, "Ge1–Ge2": 2.91, "Ge1–Al183": 3.59}, "largest_move_of_a_host_atom_angstrom": {"within 5 Å": 0.51, "beyond": 0.15}, "hirshfeld_spins": {"Ge1": 0.22, "Ge2": 0.11, "Al183": 0.11, "O112": 0.08}, "hyperfine_couplings_MHz": [{"atom": "Ge1", "isotope": "Ge-73", "isotropic": -216.0, "principal_values": [-238.1, -205.2, -204.7]}, {"atom": "Al183", "isotope": "Al-27", "isotropic": 186.9, "principal_values": [176.6, 176.6, 207.4]}, {"atom": "Ge2", "isotope": "Ge-73", "isotropic": -83.3, "principal_values": [-90.8, -81.4, -77.9]}, {"atom": "O112", "isotope": "O-17", "isotropic": -45.0, "principal_values": [-72.8, -31.7, -30.4]}], "localised_orbitals": [{"eV": 0.2, "spin": "up", "filling": 1.0, "share_on_the_near_atoms": 0.6, "largest_shares": {"Ge1": 0.17, "Ge2": 0.09, "Al183": 0.06, "Ge9": 0.05}}, {"eV": 0.88, "spin": "down", "filling": 0.0, "share_on_the_near_atoms": 0.42, "largest_shares": {"Ge1": 0.13, "Ge2": 0.06, "Ge9": 0.05, "Ge10": 0.05}}], "included_correction_for_periodic_images_eV": 0.05, "near_atoms_angstrom": {"Ge2": [1.15, 0.71, 0.53], "Ge1": [-0.78, -1.4, 1.03], "Al183": [-0.5, 0.71, -1.86], "O111": [-1.31, -2.38, -0.38], "O112": [2.42, 1.38, -0.54], "O137": [-2.17, 1.38, -1.51], "O149": [-1.18, -0.63, -2.67], "O166": [1.71, -0.77, -2.56], "Ge12": [0.11, 2.28, 2.27], "O221": [-0.25, 2.2, -2.78], "Ge9": [-2.66, -0.39, 2.36], "Ge13": [2.8, -0.36, 2.23], "Al191": [-1.81, -2.29, -2.52], "Al197": [-3.05, 0.1, -2.38], "Ge3": [-1.92, 3.18, 1.25], "Ge10": [0.29, -3.16, 2.39], "Al239": [2.44, 3.02, -1.1]}}, "change of HSE06's formation energy in a cell of twice the area, eV": 0.01}, {"charge": "−2", "formation_energy_eV": {"HSE06": 5.28, "HISS": 6.14, "r²SCAN": 4.94}, "in_HSE06": {"net_spin_moment_mu_B": 0, "atoms": [{"atom": "Ge1", "bonds_angstrom": {"O111": 1.827, "Ge10": 2.527, "Ge9": 2.573}, "bond_angles_degrees": [92.5, 96.7, 108.4], "iao_charge": 0.28, "iao_charge_in_the_clean_stack": 0.87}, {"atom": "Ge2", "bonds_angstrom": {"O112": 1.926, "Ge12": 2.468, "Ge13": 2.517, "Ge7": 2.64}, "bond_angles_degrees": [100.1, 102.4, 105.7, 107.8, 111.6, 126.6], "iao_charge": 0.4, "iao_charge_in_the_clean_stack": 0.89}, {"atom": "Al183", "bonds_angstrom": {"O149": 1.762, "O221": 1.832, "O137": 1.874, "O112": 1.979}, "bond_angles_degrees": [82.1, 85.5, 93.3, 114.9, 120.1, 145.1], "iao_charge": 1.3, "iao_charge_in_the_clean_stack": 1.36}, {"atom": "Ge7", "bonds_angstrom": {"O117": 1.845, "Ge15": 2.463, "Ge16": 2.521, "Ge2": 2.64}, "bond_angles_degrees": [94.1, 108.6, 109.2, 109.3, 113.3, 120.8], "iao_charge": 0.5, "iao_charge_in_the_clean_stack": 0.84}, {"atom": "O109", "bonds_angstrom": {"Ge8": 1.764, "Al148": 1.855}, "bond_angles_degrees": [133.5], "iao_charge": -0.86, "iao_charge_in_the_clean_stack": -0.77}, {"atom": "O121", "bonds_angstrom": {"Al195": 1.728, "Al136": 1.781, "Al185": 2.056}, "bond_angles_degrees": [90.2, 117.4, 135.4], "iao_charge": -0.9, "iao_charge_in_the_clean_stack": -0.89}, {"atom": "Al218", "bonds_angstrom": {"O181": 1.69, "O173": 1.709, "O113": 1.771, "O145": 1.785}, "bond_angles_degrees": [83.7, 108.9, 112.6, 112.7, 113.4, 119.8], "iao_charge": 1.29, "iao_charge_in_the_clean_stack": 1.28}, {"atom": "Al123", "bonds_angstrom": {"O119": 1.734, "O163": 1.8, "O140": 1.801, "O125": 1.841}, "bond_angles_degrees": [93.2, 99.6, 103.0, 106.9, 112.3, 136.6], "iao_charge": 1.34, "iao_charge_in_the_clean_stack": 1.33}], "distances_across_the_defect_angstrom": {"Ge1–Al183": 3.4, "Ge2–Al183": 3.62, "Ge1–Ge2": 3.7}, "new_bonds_angstrom": {"Ge2–Ge7": 2.64, "O111–Al191": 1.99, "O112–Al183": 1.98, "O121–Al185": 2.06, "O220–Al229": 2.08}, "broken_bonds_angstrom": {"Ge7–O109": 2.72, "O121–Al218": 3.38, "Al123–O220": 2.47}, "largest_move_of_a_host_atom_angstrom": {"within 5 Å": 1.08, "beyond": 1.17}, "localised_orbitals": [{"eV": -0.33, "spin": "both", "filling": 1.0, "share_on_the_near_atoms": 0.43, "largest_shares": {"Ge1": 0.17, "Ge9": 0.09, "Ge10": 0.05, "Ge22": 0.04}}], "included_correction_for_periodic_images_eV": 0.04, "near_atoms_angstrom": {"Ge1": [-0.74, -1.23, 0.82], "Al183": [-0.26, 0.83, -1.85], "O112": [1.26, 1.51, -0.78], "Ge2": [1.76, 1.5, 1.08], "O149": [-1.03, -0.61, -2.52], "O111": [-1.36, -2.42, -0.41], "O137": [-2.0, 1.41, -1.48], "O166": [1.78, -0.78, -2.58], "Ge12": [-0.06, 2.36, 2.51], "Ge9": [-2.7, -0.53, 2.32], "Al191": [-1.72, -2.28, -2.36], "Ge13": [2.89, -0.37, 2.32], "Al197": [-2.92, 0.12, -2.31], "O221": [-0.28, 2.29, -2.95], "Ge10": [0.15, -3.06, 2.32], "O113": [-1.65, 3.56, -0.27], "Al239": [2.07, 3.11, -1.33], "Ge3": [-2.12, 3.1, 1.39], "O181": [1.15, 4.26, -0.5], "Al218": [-0.44, 4.83, -0.53], "Ge7": [3.66, 3.33, 1.17], "O117": [3.74, 3.52, -0.67], "O173": [-0.87, -5.15, 0.4], "O145": [-1.13, 4.88, -2.18], "Al136": [-0.7, -4.93, -3.01], "Ge15": [2.78, 5.32, 2.32], "Ge16": [5.62, 2.42, 2.46], "Al195": [2.52, -5.13, -3.33], "O121": [0.87, -5.6, -3.51], "Al148": [4.93, 4.86, -1.31], "Ge8": [-4.72, -5.11, 1.18], "O163": [1.44, -4.59, -5.78], "O109": [5.3, 5.37, 0.43], "Al185": [0.16, 5.5, -5.43], "O125": [3.35, 5.32, -4.65], "Al123": [2.99, -5.32, -6.31], "O119": [2.48, 4.72, -7.32], "O140": [4.64, -4.73, -6.74]}}, "change of HSE06's formation energy in a cell of twice the area, eV": 0.28, "higher_forms_without_the_electronic_search": {"HSE06": [{"eV_higher": 0.22, "net_spin_moment_mu_B": 0, "new_bonds_angstrom": {"Ge1–Ge2": 2.58, "O112–Al196": 1.75, "O166–Al183": 2.01}, "broken_bonds_angstrom": {"Ge2–O112": 2.89, "O132–Al196": 2.6}}], "r²SCAN": [{"eV_higher": 0.1, "net_spin_moment_mu_B": 0, "new_bonds_angstrom": {"Ge1–Ge2": 2.58, "O112–Al196": 1.75, "O166–Al183": 2.01}, "broken_bonds_angstrom": {"Ge2–O112": 2.87, "O132–Al196": 2.62}}, {"eV_higher": 0.14, "net_spin_moment_mu_B": 0, "new_bonds_angstrom": {"Ge2–Ge7": 2.62, "O111–Al191": 1.97, "O112–Al183": 1.97, "O121–Al185": 2.09, "O166–Al183": 1.92}, "broken_bonds_angstrom": {"Ge7–O109": 2.71, "O121–Al218": 3.33, "Al123–O220": 2.42, "O137–Al183": 2.8}}, {"eV_higher": 0.4, "net_spin_moment_mu_B": 0, "new_bonds_angstrom": {"Ge2–Al183": 2.7}}]}}], "to_add_to_HSE06's_formation_energies_eV": {"with O from amorphous Al₂O₃ that is in equilibrium with the element Al": -5.0}, "charges_tried_and_not_held": {"r²SCAN": {"+2": "a hole lay in the stack's own filled states, wholly or in part"}}, "agreement_of_the_functionals": {"formation_energies_of_one_sign": "3 of 3"}, "run_times": ["r²SCAN relaxation in our DFT code, 29 runs (241 to 242 atoms): 102 to 1,539 s each on 16 vCPUs (AMD EPYC, Intel Xeon, Intel Xeon Platinum 8488C).", "search of the defect's forms with the learned potential PET-MAD, 2 runs (241 atoms): 253 to 411 s each on 16 vCPUs (AMD EPYC).", "r²SCAN single point with a search for lower states in our DFT code, 4 runs (241 to 242 atoms): 150 to 406 s each on 16 vCPUs (AMD EPYC, Intel Xeon, Intel Xeon 6975P-C).", "r²SCAN rough single points on the proposed forms in our DFT code, 5 runs (241 atoms): 148 to 231 s each on 16 vCPUs (AMD EPYC, Intel Xeon, Intel Xeon 6975P-C).", "relaxations with a learned potential, and not DFT, 6 runs (241 atoms): 6 to 14 s each on one shared H100.", "HSE06 relaxation in our DFT code, 6 runs (241 to 242 atoms): 208 to 522 s each on 32 vCPUs (AMD EPYC, AMD EPYC 9755).", "HSE06 single point with a search for lower states in our DFT code (242 atoms): 51 s on one H100.", "HSE06 single point with a search for lower states in our DFT code, 5 runs (241 atoms): 1,004 to 1,610 s each on 32 vCPUs (AMD EPYC, AMD EPYC 9755, Intel Xeon).", "HISS single point with a search for lower states in our DFT code, 3 runs (241 atoms): 995 to 2,580 s each on 32 vCPUs (AMD EPYC, Intel Xeon).", "HISS single point with a search for lower states in our DFT code (242 atoms): 83 s on one H200.", "TASK single point with a search for lower states in our DFT code, 4 runs (241 to 242 atoms): 160 to 395 s each on 16 vCPUs (AMD EPYC, Intel Xeon, Intel Xeon 6975P-C).", "HSE06 relaxation in our DFT code, 4 runs (483 to 484 atoms): 50 to 110 s each on one H100."]}